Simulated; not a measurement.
{"material": "amorphous B₀.₇Sc₀.₃O₁.₅ on 4H-SiC", "family": "amorphous insulators on GaN and silicon carbide", "design": {"channel": "4H-SiC", "host": "B", "guest": "Sc", "share": 0.3, "nitrogen": 0}, "what": "one cell of amorphous B₀.₇Sc₀.₃O₁.₅", "formula": "Sc15B35O75", "method": "Quenched from the melt with the learned potential PET-MAD, which also gave the vibrations, and relaxed with its cell in r²SCAN (our DFT code). The gap with vibrations is from one snapshot, so its difference from the gap at rest is noisy. A gap is at Γ. It passes over one filled level for every 20 anions, and up to as many empty ones that are spread over fewer than ten atoms. The optical permittivity is from r²SCAN in VASP.", "check_against_measurements": {"summary": "Barriers for holes were compared with 18 photoemission values from three groups, mostly of simple oxides on GaN. A change of insulator within one group's values was 0.63 eV off, against 1.03 eV for predicting no change, but among the metal oxides alone it was hardly better than predicting no change. Barriers for electrons failed the same check (1.6 eV off, no better than no change), and oxynitrides, the interface's own dipole and the other properties are unchecked.", "properties": {"barrier for holes": {"bar": "missed, with an error in a change of 0.63 eV, where 0.5 was allowed and predicting no change gives 1.03", "least_change_taken_as_resolved": "0.65 eV"}}, "failed": {"barrier for electrons": "an error in a change of 1.63 eV, against a bar of 0.50 and 1.60 for predicting no change"}}, "known_limit": "Against 12 measured cases on GaN and SiC, ten of this method's conduction edges were within about 0.8 eV, as often high as low. MgO's was about 3 eV too low, and that of an oxide of Al and Ti 1.5 eV too high. So a change in the barrier for electrons between insulators was no better than predicting none.", "caveats": ["By our own rule, a cell is partly crystallised if its cations' strongest Bragg peak is over half a perfect crystal's. Glassy ones have 0.15 to 0.4 of it, and some lie between.", "The hybrid's gaps of these glasses can miss those of real films by about 2 eV either way. Silica's is 9.9 eV against a measured 8.9 (Afanas'ev and Stesmans, 2000), and MgO's barriers on GaN are 2.3 eV for holes and 0.1 for electrons, against a measured 1.2 and 2.8 (Supardan and colleagues, 2019)."], "quench_ps": 15.0, "partly_crystallised": false, "density_g_cm3": 2.268, "optical_permittivity_zz": 2.518, "gap_ev": {"r2scan": 5.039, "hse06": 6.453, "dielectric_dependent_pbe0": 8.848, "dielectric_dependent_pbe0_with_vibrations": 8.459}, "cations": {"B": {"anions_around": 3.029, "median_bond_angstrom": 1.368}, "Sc": {"anions_around": 6.133, "median_bond_angstrom": 2.131}}, "largest_force_left_ev_angstrom": 0.095, "structure_from_learned_potential": {"lattice_angstrom": [[11.857, 0.0, 0.0], [0.0, 11.857, 0.0], [0.0, 0.0, 11.857]], "sites_fractional": [["O", 0.6803, 0.7596, 0.8644], ["O", 0.5229, 0.5659, 0.1755], ["Sc", 0.2945, 0.871, 0.0427], ["O", 0.1215, 0.9515, 0.2836], ["B", 0.2879, 0.619, 0.0371], ["O", 0.9452, 0.2726, 0.8438], ["O", 0.8372, 0.1008, 0.7242], ["B", 0.7259, 0.848, 0.9106], ["B", 0.9103, 0.8726, 0.2282], ["O", 0.6141, 0.589, 0.5824], ["O", 0.4727, 0.137, 0.1607], ["O", 0.3051, 0.5172, 0.1006], ["Sc", 0.2268, 0.783, 0.3201], ["B", 0.9259, 0.7679, 0.9271], ["O", 0.2927, 0.1982, 0.0956], ["B", 0.9392, 0.0555, 0.7374], ["O", 0.1777, 0.8078, 0.1562], ["Sc", 0.4742, 0.7245, 0.1977], ["O", 0.6081, 0.8848, 0.4999], ["B", 0.4056, 0.9397, 0.2927], ["O", 0.6169, 0.4313, 0.0485], ["O", 0.0715, 0.1501, 0.5822], ["O", 0.3415, 0.9122, 0.3841], ["B", 0.036, 0.9555, 0.36], ["O", 0.7106, 0.7985, 0.3619], ["O", 0.5059, 0.2742, 0.9191], ["B", 0.4492, 0.8173, 0.6937], ["O", 0.0567, 0.7271, 0.3237], ["O", 0.4891, 0.0869, 0.8431], ["O", 0.3295, 0.1662, 0.2917], ["O", 0.9069, 0.6502, 0.9358], ["B", 0.2234, 0.1872, 0.3278], ["B", 0.7861, 0.1225, 0.6184], ["O", 0.7201, 0.4233, 0.6156], ["O", 0.9335, 0.4304, 0.7256], ["O", 0.9876, 0.8903, 0.145], ["B", 0.4471, 0.9794, 0.8377], ["B", 0.2192, 0.4444, 0.1371], ["O", 0.5237, 0.5364, 0.7877], ["O", 0.2202, 0.1853, 0.4507], ["B", 0.1128, 0.2236, 0.503], ["O", 0.623, 0.7955, 0.179], ["Sc", 0.9911, 0.969, 0.9866], ["Sc", 0.0611, 0.3766, 0.3145], ["O", 0.6673, 0.947, 0.9314], ["O", 0.0297, 0.5395, 0.3608], ["B", 0.9323, 0.3851, 0.829], ["O", 0.9393, 0.3374, 0.2143], ["Sc", 0.3837, 0.6599, 0.4954], ["O", 0.3614, 0.706, 0.0529], ["B", 0.6032, 0.8046, 0.4165], ["O", 0.0596, 0.9846, 0.4686], ["B", 0.7171, 0.3181, 0.6692], ["B", 0.831, 0.3173, 0.1889], ["O", 0.4036, 0.8125, 0.5888], ["O", 0.9989, 0.0782, 0.8372], ["O", 0.8184, 0.8158, 0.1965], ["O", 0.6302, 0.1366, 0.9821], ["O", 0.8628, 0.6163, 0.6826], ["O", 0.1475, 0.9799, 0.0697], ["O", 0.3939, 0.1148, 0.539], ["B", 0.4367, 0.404, 0.5058], ["B", 0.3396, 0.2043, 0.5055], ["O", 0.3831, 0.9305, 0.9168], ["O", 0.4662, 0.9265, 0.7316], ["O", 0.8132, 0.0596, 0.008], ["B", 0.0337, 0.6229, 0.2783], ["Sc", 0.13, 0.2212, 0.0826], ["O", 0.3892, 0.891, 0.1899], ["O", 0.0664, 0.317, 0.4704], ["O", 0.1237, 0.2138, 0.9158], ["Sc", 0.4506, 0.9597, 0.5143], ["Sc", 0.5991, 0.4097, 0.8774], ["O", 0.7348, 0.3489, 0.2357], ["B", 0.4538, 0.6063, 0.7251], ["B", 0.5455, 0.084, 0.2399], ["B", 0.9489, 0.5333, 0.6725], ["O", 0.7627, 0.7798, 0.6419], ["O", 0.7901, 0.0419, 0.5387], ["O", 0.6913, 0.3117, 0.7785], ["O", 0.3597, 0.3152, 0.5069], ["Sc", 0.6253, 0.2611, 0.1386], ["O", 0.0291, 0.8104, 0.9236], ["O", 0.4982, 0.3741, 0.198], ["B", 0.7132, 0.802, 0.2423], ["B", 0.8443, 0.5532, 0.9044], ["O", 0.6508, 0.1165, 0.2348], ["B", 0.8559, 0.7162, 0.6201], ["Sc", 0.6692, 0.6487, 0.7422], ["O", 0.1339, 0.4052, 0.0717], ["O", 0.4983, 0.0074, 0.3171], ["O", 0.9908, 0.9874, 0.6571], ["Sc", 0.7902, 0.8841, 0.5051], ["O", 0.7422, 0.5396, 0.8647], ["O", 0.1951, 0.6224, 0.9724], ["O", 0.5351, 0.398, 0.5607], ["O", 0.8428, 0.8503, 0.9356], ["O", 0.3408, 0.6592, 0.2936], ["O", 0.4089, 0.4925, 0.4368], ["O", 0.0211, 0.5996, 0.1679], ["O", 0.8075, 0.2439, 0.0909], ["B", 0.0405, 0.0397, 0.5671], ["B", 0.5505, 0.4605, 0.1368], ["B", 0.8666, 0.1512, 0.0605], ["O", 0.2263, 0.4204, 0.2498], ["B", 0.1116, 0.9069, 0.1627], ["O", 0.3767, 0.5839, 0.648], ["O", 0.9256, 0.7534, 0.5369], ["O", 0.5142, 0.745, 0.3833], ["O", 0.0417, 0.5548, 0.6165], ["O", 0.9772, 0.1315, 0.0743], ["O", 0.2218, 0.7087, 0.4775], ["O", 0.9257, 0.9214, 0.3348], ["B", 0.6224, 0.4758, 0.5812], ["B", 0.5346, 0.1666, 0.9117], ["O", 0.4869, 0.7224, 0.7481], ["O", 0.7412, 0.2255, 0.6014], ["B", 0.027, 0.1947, 0.8663], ["Sc", 0.0518, 0.5569, 0.0164], ["B", 0.3617, 0.1701, 0.1777], ["B", 0.7017, 0.0467, 0.9731], ["Sc", 0.0659, 0.6566, 0.4893], ["Sc", 0.3862, 0.4941, 0.2696], ["O", 0.1317, 0.2119, 0.2689], ["O", 0.9192, 0.4591, 0.9227]]}, "structure_after_r2scan": {"lattice_angstrom": [[11.904, 0.048, -0.014], [0.048, 11.258, -0.032], [-0.014, -0.032, 12.307]], "sites_fractional": [["O", 0.6975, 0.772, 0.8182], ["O", 0.5216, 0.5776, 0.1566], ["Sc", 0.2054, 0.8092, 0.9997], ["O", 0.1089, 0.9608, 0.2834], ["B", 0.2755, 0.5939, 0.0327], ["O", 0.987, 0.2624, 0.8268], ["O", 0.8581, 0.0939, 0.7248], ["B", 0.7344, 0.8533, 0.8843], ["B", 0.8929, 0.8809, 0.2295], ["O", 0.5893, 0.5878, 0.5815], ["O", 0.4863, 0.1385, 0.1733], ["O", 0.3127, 0.4917, 0.0867], ["Sc", 0.2427, 0.7936, 0.3154], ["B", 0.932, 0.762, 0.9371], ["O", 0.3163, 0.2137, 0.0983], ["B", 0.96, 0.0438, 0.7368], ["O", 0.1643, 0.8123, 0.1573], ["Sc", 0.4517, 0.7432, 0.1529], ["O", 0.6239, 0.9154, 0.5006], ["B", 0.4004, 0.9485, 0.3028], ["O", 0.615, 0.4238, 0.0457], ["O", 0.0648, 0.1523, 0.5587], ["O", 0.3343, 0.9296, 0.3922], ["B", 0.0287, 0.9492, 0.3606], ["O", 0.6976, 0.8026, 0.3606], ["O", 0.4976, 0.2737, 0.8959], ["B", 0.426, 0.8346, 0.7321], ["O", 0.0752, 0.7334, 0.3381], ["O", 0.4427, 0.0708, 0.9281], ["O", 0.3283, 0.1547, 0.2841], ["O", 0.9142, 0.641, 0.9517], ["B", 0.2205, 0.1806, 0.312], ["B", 0.8089, 0.1247, 0.6241], ["O", 0.6922, 0.4298, 0.6501], ["O", 0.9481, 0.4261, 0.7195], ["O", 0.9714, 0.897, 0.1508], ["B", 0.3879, 0.9782, 0.8801], ["B", 0.2355, 0.4197, 0.1389], ["O", 0.5368, 0.5502, 0.7971], ["O", 0.2105, 0.184, 0.4293], ["B", 0.0973, 0.2186, 0.4715], ["O", 0.6007, 0.8115, 0.1882], ["Sc", 0.9717, 0.9804, 0.9955], ["Sc", 0.0665, 0.3823, 0.2807], ["O", 0.6732, 0.9532, 0.9147], ["O", 0.0601, 0.5337, 0.3762], ["B", 0.9558, 0.3758, 0.8175], ["O", 0.9351, 0.3958, 0.1693], ["Sc", 0.4083, 0.6628, 0.5297], ["O", 0.3413, 0.692, 0.0279], ["B", 0.6025, 0.8244, 0.4283], ["O", 0.0532, 0.9649, 0.4677], ["B", 0.7203, 0.315, 0.6923], ["B", 0.8316, 0.3478, 0.1699], ["O", 0.4197, 0.8271, 0.6206], ["O", 0.0129, 0.0563, 0.839], ["O", 0.7962, 0.832, 0.1978], ["O", 0.6209, 0.1429, 0.9885], ["O", 0.8732, 0.6098, 0.6657], ["O", 0.124, 0.9952, 0.0785], ["O", 0.3783, 0.1144, 0.5352], ["B", 0.4346, 0.4016, 0.4904], ["B", 0.3271, 0.2025, 0.4887], ["O", 0.3043, 0.9203, 0.9297], ["O", 0.4223, 0.946, 0.7762], ["O", 0.809, 0.0746, 1.0], ["B", 0.059, 0.6218, 0.298], ["Sc", 0.156, 0.1802, 0.0715], ["O", 0.3728, 0.8974, 0.2081], ["O", 0.0406, 0.3014, 0.4228], ["O", 0.1529, 0.1856, 0.9116], ["Sc", 0.4513, 0.9553, 0.5115], ["Sc", 0.6044, 0.4079, 0.8804], ["O", 0.7472, 0.3553, 0.2383], ["B", 0.4488, 0.6184, 0.7542], ["B", 0.5556, 0.0773, 0.2492], ["B", 0.9679, 0.5326, 0.6688], ["O", 0.7625, 0.7646, 0.6069], ["O", 0.824, 0.0498, 0.5398], ["O", 0.7118, 0.3007, 0.799], ["O", 0.3512, 0.3183, 0.477], ["Sc", 0.6341, 0.2581, 0.1519], ["O", 0.0347, 0.8108, 0.943], ["O", 0.5124, 0.3793, 0.203], ["B", 0.6927, 0.8143, 0.2462], ["B", 0.8569, 0.5443, 0.9016], ["O", 0.6629, 0.1039, 0.2407], ["B", 0.8638, 0.7095, 0.5981], ["Sc", 0.6893, 0.6305, 0.7217], ["O", 0.14, 0.3776, 0.0898], ["O", 0.5021, 0.0065, 0.3248], ["O", 0.0181, 0.9838, 0.6575], ["Sc", 0.8002, 0.8895, 0.4892], ["O", 0.7567, 0.5395, 0.8598], ["O", 0.1686, 0.6044, 0.9929], ["O", 0.5258, 0.3823, 0.5549], ["O", 0.8474, 0.8474, 0.9276], ["O", 0.3454, 0.6687, 0.2595], ["O", 0.4212, 0.5035, 0.432], ["O", 0.0519, 0.5885, 0.1925], ["O", 0.8014, 0.2701, 0.0771], ["B", 0.0427, 0.0337, 0.5591], ["B", 0.5525, 0.4652, 0.1306], ["B", 0.8628, 0.1762, 0.043], ["O", 0.245, 0.4144, 0.2493], ["B", 0.0984, 0.916, 0.1694], ["O", 0.381, 0.5858, 0.6724], ["O", 0.9394, 0.7518, 0.5274], ["O", 0.5034, 0.7722, 0.4237], ["O", 0.0647, 0.5626, 0.6268], ["O", 0.9735, 0.16, 0.0509], ["O", 0.2524, 0.7075, 0.4714], ["O", 0.9161, 0.9194, 0.3357], ["B", 0.5999, 0.4686, 0.5897], ["B", 0.5128, 0.1638, 0.9305], ["O", 0.4442, 0.736, 0.7942], ["O", 0.7525, 0.2303, 0.6168], ["B", 0.057, 0.1746, 0.8612], ["Sc", 0.0329, 0.515, 0.0526], ["B", 0.3742, 0.1708, 0.1807], ["B", 0.6974, 0.0557, 0.9666], ["Sc", 0.0959, 0.6602, 0.4969], ["Sc", 0.3972, 0.504, 0.2679], ["O", 0.134, 0.205, 0.2472], ["O", 0.9313, 0.4447, 0.9115]]}, "run_times": ["r²SCAN and HSE06 on the channel's crystal in our DFT code (8 atoms): 8 s on 16 vCPUs (Intel Xeon).", "melt, quench and vibrations of the glass with PET-MAD, 6 runs (125 atoms): 2,438 to 2,941 s each on 4 vCPUs (AMD EPYC).", "r²SCAN relaxation of the glass in our DFT code, 6 runs (125 atoms): 363 to 1,267 s each on 16 vCPUs (AMD EPYC, Intel Xeon).", "levels of the glass in our DFT code, once with HSE06 and twice with dielectric-dependent PBE0, 6 runs (125 atoms): 294 to 540 s each on 16 vCPUs (AMD EPYC).", "melt and quench of the insulator on the channel with PET-MAD, 10 runs (295 atoms): 1,328 to 2,166 s each on 16 vCPUs (AMD EPYC).", "r²SCAN relaxation of the stack in our DFT code, 10 runs (391 atoms): 199 to 843 s each on 16 vCPUs (Intel Xeon)."]}